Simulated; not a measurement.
{"formula": "Au4GaBi2Sb", "space_group": "P2/m", "property": "orbital make-up of the electronic states", "method": {"name": "r²SCAN, with Löwdin's projections of the states", "program": "our DFT code", "known_error": "In our tests on 61 crystals, our DFT code and VASP agreed within 0.05 eV on a centre and 1 point on a share nine times in ten, but another choice of orbitals often changes a share by 10 to 60% of itself, and typically moves a centre by 0.1 eV, or by 0.3 for an early metal's d and 0.7 for a metal's p."}, "notes": ["Our DFT code projects the states on free atoms' orbitals, made orthogonal by Löwdin's method, and our own script averages over energy, so counts and shares are approximate.", "A shell's centre is the mean energy of the middle 80% of its filled states, over all its element's atoms, and its marks are the means around their 10% and 90% points. Its count includes its share of the bonds, so a formally empty shell has one too.", "Energies are from the Fermi level, and states are counted down to −12 eV, or −17 for Ga 4s, Ga 4p, Bi 6s, Bi 6p, Sb 5s and Sb 5p. A shell may have gaps between its marks, so its centre is a mean and needn't be a level. Weight in a distant band can pull a mark far out, and the centre too.", "Densities of states are of both spins, and are converged to about 5%, except beside narrow peaks and in dips. Those at the Fermi level are averaged over about 0.1 eV, so beside a steep edge they take in its tail.", "The rest of the states lies in shells that aren't named, such as most elements' outer s, or in no orbital, as between the atoms. Most metals' empty p shells aren't projected on, so their neighbours' counts and shares take in part of that weight.", "These states are calculated without spin–orbit coupling, which would split Au 5d, Bi 6p and Sb 5p."], "structure": {"cell": {"a": 6.85, "b": 4.168, "c": 6.978, "beta": 111.63}, "sites": [["Au", "2m", 0.2239, 0, 0.7509], ["Au", "2n", 0.21, 0.5, 0.2223], ["Ga", "1a", 0, 0, 0], ["Bi", "1e", 0.5, 0.5, 0], ["Bi", "1g", 0.5, 0, 0.5], ["Sb", "1f", 0, 0.5, 0.5]], "relaxed_in": "r²SCAN", "starting_structure": "a calculated one from the Alexandria database"}, "values": {"filled_shells": {"Au 5d": {"electrons_per_atom": 9.6, "centre_eV": -4.76, "lower_mark_eV": -5.8, "upper_mark_eV": -3.5}, "Ga 4s": {"electrons_per_atom": 1.6, "centre_eV": -6.06, "lower_mark_eV": -8.2, "upper_mark_eV": -1.2}, "Ga 4p": {"electrons_per_atom": 2.1, "centre_eV": -3.61, "lower_mark_eV": -7.4, "upper_mark_eV": -0.4}, "Bi 6s": {"electrons_per_atom": 1.9, "centre_eV": -10.98, "lower_mark_eV": -12.2, "upper_mark_eV": -4.5}, "Bi 6p": {"electrons_per_atom": 3.1, "centre_eV": -3.2, "lower_mark_eV": -6.2, "upper_mark_eV": -0.5}, "Sb 5s": {"electrons_per_atom": 1.8, "centre_eV": -9.36, "lower_mark_eV": -11.0, "upper_mark_eV": -2.4}, "Sb 5p": {"electrons_per_atom": 3.4, "centre_eV": -3.65, "lower_mark_eV": -6.5, "upper_mark_eV": -0.5}}, "states_at_the_fermi_level_per_eV_per_atom": 0.4, "mean_states_per_eV_per_atom_in_ranges_from_the_fermi_level": {"−1.5 to 0 eV": 0.44, "−0.3 to 0 eV": 0.45, "0 to 0.3 eV": 0.35, "0 to 1.5 eV": 0.44}, "shares_at_the_fermi_level_percent": {"Bi 6p": 38, "Sb 5p": 19, "Ga 4p": 14, "Au 5d": 12, "Ga 4s": 2, "Bi 6s": 1, "Sb 5s": 1, "the rest": 13}, "states_at_the_fermi_level_per_eV_per_atom_of_its_element": {"Au 5d": 0.095, "Ga 4s": 0.073, "Ga 4p": 0.45, "Bi 6s": 0.02, "Bi 6p": 0.61, "Sb 5s": 0.04, "Sb 5p": 0.61}}, "ground_state": {"method": "r²SCAN", "program": "our DFT code", "energy_above_hull_meV_per_atom": 60, "magnetic_order": "none"}, "notes_on_the_results": {"notes": ["Within 1.5 eV of the Fermi level the density of states, per eV and atom and averaged over about 0.1 eV, is highest (0.52) at +1.05 eV. Within 1.5 eV of the Fermi level it is lowest (0.34) at +0.20 eV."]}, "run_times": {"this_property": ["Our DFT code, r²SCAN single point with density of states (8 atoms, 324 k-points, 1,760-point k-mesh for the density of states): 44 s on 16 vCPUs (AMD EPYC)."]}}